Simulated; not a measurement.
{"molecule": "Zr(NMe2)3", "what": "The cross section and rate for the ionisation of tris(dimethylamido)zirconium by electrons, with its polarisability, in the gas", "formula": "C6H18N3Zr", "ligands": {"NMe2": "dimethylamido"}, "about": "Each species is calculated as one molecule in vacuum, in its lowest form found. Molecules are chosen to fill series, and some have never been made.", "series": ["The ions of M(NMe2)3, in the gas", "The ions of Zr(NMe2)2X, in the gas", "The ions of ZrX3, in the gas", "The ions of ZrF₃₋ₙ(NMe2)ₙ, in the gas", "The ions of ZrCl₃₋ₙ(NMe2)ₙ, in the gas", "The ions of Zr(NH2)₃₋ₙ(NMe2)ₙ, in the gas", "The ions of Zr(NMe2)ₙ, in the gas", "The ions of Zr(NMe2)₃₋ₙ(OH)ₙ, in the gas"], "method": {"structure": "The lowest form found of the neutral, a doublet, from starts that the learned potential OrbMol-v2 proposed. It was relaxed in ωB97X-D3(BJ), in PySCF.", "cross_section": "The binary-encounter-Bethe (BEB) model of Kim and Rudd (Phys. Rev. A 50, 3954), a formula with no fitted constant, on the binding and kinetic energies of Hartree–Fock orbitals from PySCF 2.15.1. Those are in def2-TZVP. The level with the largest share (99%) of the orbital that ωB97X-D3(BJ)'s ion lacks is moved to ωB97M-V's vertical ionisation energy, as is any that lies above that, and the others keep Hartree–Fock's energies, which are often too deep. The rates depend strongly on those levels, so they're rougher than the peak. It's the total over all the ions that a collision gives, but leaves out excitation followed by autoionisation. Orbitals of like energies are listed together. Atoms beyond Ne have that basis uncontracted, and SBKJC core potentials, after Huo and Kim (Chem. Phys. Lett. 319, 576). Ionisation from those cores is left out.", "on_G₀W₀'s_levels": "The same sum, on ωB97X-D3(BJ)'s orbitals in that basis, with their binding energies from PySCF's G₀W₀ (density-fitted, by analytic continuation), and with no level moved. Each estimates a band of the photoelectron spectrum, without spin–orbit coupling, though beyond about 20 eV a real band often breaks up into satellites. Levels that DFT puts deeper than 40 eV only keep DFT's energies, and are marked so. A level's make-up is Löwdin's, in the free atoms' orbitals. Each spin has levels of its own, which only roughly stand for the ion's multiplets.", "dipole_and_polarisability": "ωB97M-V without its VV10 term, in PySCF, with all electrons in x2c-TZVPPall and diffuse functions. The polarisability is the electronic part alone, from the dipole in small static fields."}, "checks_against_measurements": ["On 1 measured peak cross section of a transition metal's compound, BEB on Hartree–Fock's levels is off by 0.30 Å² (2.0%), but that is too few to judge. BEB on G₀W₀'s levels is off by 9.7%.", "The rates, and the cross sections away from the peak, aren't checked.", "On 23 measured first photoelectron bands of transition metals' compounds (mostly closed shells), G₀W₀ is off by a mean of 0.25 eV (2.6%) and at most 0.7 eV, which passes the limit of 5% that was set beforehand. Their deeper levels aren't checked.", "On 16 measured polarisabilities (of hydrides, halides, three metallocenes and OsO4), ωB97M-V is off by a mean of 0.31 Å³ (3.6%), which passes the limit of 6% that was set beforehand, as do its trends. It had no case like this one, so this counts as unchecked."], "vertical_ionisation_energy_eV": {"ωB97M-V": 5.27, "PBE0-D3(BJ)": 5.24, "r²SCAN-D4": 5.24, "B2GP-PLYP-D3(BJ)": 5.17}, "Hartree–Fock_orbitals_[binding_eV,kinetic_eV,electrons]": [[6.5, 25.1, 1, "moved to the ionisation energy"], [8.8, 38.6, 1], [9.1, 38.9, 3], [9.4, 39.5, 2], [12.1, 42.4, 6], [13.5, 33.8, 2], [13.9, 33.8, 4], [14.5, 27.4, 6], [16.1, 33.6, 6], [16.6, 27.3, 10], [17.4, 27.0, 2], [22.2, 39.9, 6], [25.7, 36.6, 6], [31.6, 47.0, 6], [39.1, 41.9, 1], [40.6, 40.0, 5], [67.5, 27.6, 2], [306.0, 436.0, 12], [422.2, 601.9, 6]], "BEB_cross_section_Å²": {"8 eV": 0.943, "10 eV": 1.83, "12 eV": 3.11, "15 eV": 5.59, "20 eV": 11.3, "30 eV": 19.8, "50 eV": 26.9, "70 eV": 28.4, "100 eV": 27.6, "200 eV": 21.9, "500 eV": 12.8, "1000 eV": 7.78}, "its_peak": {"eV": 74, "Å²": 28.4}, "BEB_rate_coefficient_for_Maxwellian_electrons_m³_per_s": {"kT = 2 eV": {"value": 2.6e-15, "with_the_methods'_highest_and_lowest_ionisation_energies": [2.6e-15, 2.8e-15]}, "kT = 3 eV": {"value": 1.1e-14, "with_the_methods'_highest_and_lowest_ionisation_energies": [1.1e-14, 1.2e-14]}, "kT = 5 eV": {"value": 4.9e-14, "with_the_methods'_highest_and_lowest_ionisation_energies": [4.9e-14, 5e-14]}, "kT = 10 eV": {"value": 2.1e-13, "with_the_methods'_highest_and_lowest_ionisation_energies": [2.1e-13, 2.1e-13]}}, "on_G₀W₀'s_levels": {"G₀W₀_levels_[binding_eV,kinetic_eV,electrons,make-up]": [[5.4, 24.8, 1, "62% Zr 4d, 31% Zr 5s"], [7.9, 40.7, 2, "74% N 2p"], [8.4, 39.7, 4, "62% N 2p"], [10.9, 44.0, 6, "45% N 2p"], [12.7, 34.3, 2, "54% C 2p, 35% H 1s"], [13.0, 34.2, 4, "52% C 2p, 32% H 1s"], [13.7, 28.1, 6, "59% C 2p, 38% H 1s"], [14.9, 34.3, 6, "48% C 2p, 27% N 2p"], [15.2, 26.2, 2, "53% C 2p, 26% H 1s"], [15.3, 28.3, 8, "51% C 2p, 25% H 1s"], [16.0, 26.9, 2, "48% C 2p, 23% H 1s"], [19.7, 41.0, 6, "32% H 1s, 23% C 2p"], [22.7, 37.8, 6, "47% C 2s, 31% H 1s"], [26.8, 47.6, 6, "40% N 2s, 28% C 2s"], [35.4, 40.2, 6, "95% Zr 4p"], [59.3, 27.7, 2, "96% Zr 4s", "DFT's"], [280.0, 435.5, 12, "99% C 1s", "DFT's"], [391.2, 601.4, 6, "100% N 1s", "DFT's"]], "BEB_cross_section_Å²": {"8 eV": 0.882, "10 eV": 2.39, "12 eV": 4.16, "15 eV": 7.38, "20 eV": 14.4, "30 eV": 24.0, "50 eV": 31.4, "70 eV": 32.8, "100 eV": 31.6, "200 eV": 24.7, "500 eV": 14.4, "1000 eV": 8.67}, "its_peak": {"eV": 70, "Å²": 32.8}, "BEB_rate_coefficient_for_Maxwellian_electrons_m³_per_s": {"kT = 2 eV": 3.1e-15, "kT = 3 eV": 1.4e-14, "kT = 5 eV": 6.2e-14, "kT = 10 eV": 2.6e-13}, "agreement": "Its first level, at 5.40 eV, is 2% above ωB97M-V's vertical ionisation energy. Its peak is 15% above that on Hartree–Fock's levels, and its rate at kT = 3 eV is 25% above theirs."}, "in_ωB97M-V": {"dipole_moment_D": 0.31, "mean_polarisability_Å³": 24.8}, "atoms_in_ωB97X-D3(BJ)_Å": "Zr 0.000 0.000 0.000; C 1.687 2.526 -1.120; N 0.739 1.886 -0.238; C 0.118 2.812 0.692; H 2.112 1.797 -1.829; H 1.212 3.329 -1.718; H 2.527 2.985 -0.562; H 0.863 3.307 1.345; H -0.580 2.278 1.366; H -0.462 3.604 0.178; C -2.219 -1.619 0.926; N -1.906 -0.221 0.691; C -3.020 0.657 0.963; H -1.331 -2.255 0.737; H -3.032 -1.988 0.269; H -2.519 -1.808 1.975; H -3.339 0.604 2.023; H -2.752 1.703 0.744; H -3.901 0.405 0.340; C 2.228 -1.245 -1.373; N 0.836 -1.523 -1.069; C 0.377 -2.774 -1.625; H 2.412 -1.150 -2.462; H 2.904 -2.030 -0.983; H 2.548 -0.295 -0.902; H -0.690 -2.931 -1.400; H 0.488 -2.796 -2.728; H 0.940 -3.638 -1.220", "run_times": ["ωB97X-D3(BJ) relaxations of a neutral species, with its vibrations, and its single points in four functionals and with spin–orbit coupling, and its ions at that structure, its Hartree–Fock orbitals and its dipole in small fields, in PySCF (28 atoms): 2,903 s on 16 vCPUs (AMD EPYC).", "ωB97X-D3(BJ) single points of a neutral and its cation, with the neutral's Hartree–Fock orbitals and G0W0 levels, in PySCF (28 atoms): 424 s on 16 vCPUs (AMD EPYC)."]}